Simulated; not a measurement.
{"formula": "AgInAs2O7", "space_group": "C2/c", "property": "relaxed structure and formation energy", "method": {"name": "r²SCAN", "program": "dft", "known_error": "On oxides and halides in our tests, it missed measured formation enthalpies by 0.07 eV per atom and volumes by 1% on average. Its competing phases and elements may have used any of our builds. Put on one zero, their energies agreed within 0.13 meV per atom in nine of ten, but about one magnetic run in fifty ended in another state."}, "notes": ["A learned potential took the relaxation's first steps, and DFT finished it. No distortion of lower symmetry was looked for, except any that an order of spins or orbitals brings, so the crystal may be unstable against one.", "The hull is built from a list of measured and predicted phases of these elements, in the same method. Most of those were relaxed by a learned potential and then loosely by DFT, which in a few left the potential's cell as it was.", "In our tests the cohesive energies of 22 transition metals missed by 0.4 eV per atom on average, and a compound carries its elements' errors in proportion.", "A label such as As1 counts that element's sites, in the structure's order.", "Our list of phases has no other structure of this formula, so none was compared.", "r²SCAN puts Cu's and Ag's filled d levels too high, so such a compound's gap is typically 0.8 to 1.5 eV too narrow, and can close."], "values": {"formation_energy_eV_per_atom": -1.337, "energy_above_hull_meV_per_atom": 0, "cohesive_energy_eV_per_atom": 4.15, "band_gap_eV": 1.52, "gap_is_direct": false, "least_direct_gap_eV": 1.63, "density_g_per_cm3": 5.38, "volume_Å3_per_atom": 13.59, "magnetic_order": "none", "dimensions_of_bonding": 3, "is_polar": false, "nearest_neighbours_Å": {"As–O": 1.66, "In–O": 2.13, "Ag–O": 2.36}, "neighbours": {"Ag": "5 O at 2.36 to 2.68 Å [2 more O at 3.05 Å]", "In": "6 O at 2.13 to 2.17 Å [InO₆ octahedron, angles 82 to 98°]", "As1 and As2": "4 O at 1.66 to 1.77 Å [AsO₄ tetrahedron, angles 102 to 117°]", "O1": "1 As at 1.66 Å and 1 In at 2.13 Å (As–O–In 136°)", "O2, O3, O6 and O7": "1 As at 1.67 to 1.69 Å, 1 In at 2.15 to 2.17 Å and 1 Ag at 2.36 to 2.55 Å", "O4": "1 As at 1.67 Å, 1 In at 2.16 Å (As–O–In 124°) and 1 Ag at 2.68 Å", "O5": "2 As at 1.75 and 1.77 Å (128° apart)"}, "shortest_distances_of_other_pairs_Å": {"Ag–In": 3.65}, "lowest_mixture_of_other_formulas": [{"formula": "InAsO4", "space_group": "Pbcn", "share_of_atoms": 0.545, "formation_energy_eV_per_atom": -1.599, "structure_is_from": "our own calculations"}, {"formula": "AgAsO3", "space_group": "R-3", "share_of_atoms": 0.455, "formation_energy_eV_per_atom": -0.987, "structure_is_from": "the Materials Project"}], "energy_above_that_mixture_meV_per_atom": -17}, "structure": {"cell": {"a": 10.34, "b": 8.767, "c": 14.024, "beta": 109.82}, "sites": [["Ag", "8f", 0.088, 0.1465, 0.1194], ["In", "8f", 0.1395, 0.2676, 0.6412], ["As", "8f", 0.1244, 0.4587, 0.4233], ["As", "8f", 0.1701, 0.0803, 0.8672], ["O", "8f", 0.022, 0.4637, 0.6489], ["O", "8f", 0.0233, 0.0991, 0.8924], ["O", "8f", 0.0958, 0.2999, 0.4809], ["O", "8f", 0.177, 0.0932, 0.3195], ["O", "8f", 0.1944, 0.4006, 0.0176], ["O", "8f", 0.197, 0.2288, 0.8015], ["O", "8f", 0.2416, 0.4309, 0.3675]], "relaxed_in": "r²SCAN", "before_relaxation": {"source": "a guess, made by putting other elements into another crystal's structure, and relaxing or resizing it with learned potentials", "space_group": "C2/c", "cell": {"a": 10.388, "b": 8.803, "c": 14.099, "beta": 110}, "sites": [["Ag", "8f", 0.0905, 0.1456, 0.1196], ["In", "8f", 0.1384, 0.2674, 0.6406], ["As", "8f", 0.125, 0.4588, 0.4244], ["As", "8f", 0.1695, 0.0785, 0.8654], ["O", "8f", 0.0191, 0.4611, 0.6487], ["O", "8f", 0.0214, 0.0961, 0.888], ["O", "8f", 0.0932, 0.3012, 0.4808], ["O", "8f", 0.1788, 0.0943, 0.3189], ["O", "8f", 0.1968, 0.402, 0.0188], ["O", "8f", 0.1977, 0.2271, 0.8007], ["O", "8f", 0.2432, 0.4295, 0.3705]]}}, "notes_on_the_results": {"notes": ["Through its 5 O, Ag shares edges with 2 In, and corners with 1 In and 5 As. Through its 6 O, In shares edges with 2 Ag, and corners with 1 Ag and 6 As. Through its 4 O, As1 shares corners with 2 Ag, 3 In and 1 As (As–O–As 128°). Through its 4 O, As2 shares corners with 3 Ag, 3 In and 1 As (As–O–As 128°).", "The formation energy is relative to fcc Ag, tetragonal In, black As (not its usual form) and O₂ molecules.", "The relaxed crystal is itself among the listed phases, one built by analogy with a form of NaInAs₂O₇.", "No moments survive from a start with parallel spins.", "The band gap is indirect, from the zone-boundary point k = (1, 0, 0) to Γ. The least direct gap lies at Γ. Here k is in the reciprocal axes of the conventional cell."]}, "run_times": {"relaxation_and_ground_state": ["The learned potential PET-MAD, first guess at the structure, which DFT may not use (44 atoms): 15 s on 4 vCPUs (AMD EPYC).", "r²SCAN single point, 2 runs (44 atoms): 9 s (24 k-points, spin-polarised) and 17 s (72 k-points) on 16 vCPUs.", "r²SCAN relaxation (44 atoms, 24 k-points, 5 steps): 18 s on 16 vCPUs (Intel Xeon).", "r²SCAN single point with band energies, 2 runs (44 atoms, 24 k-points): 11 s (bands at 10 k-points) and 22 s (bands at 51 k-points) on 16 vCPUs.", "Together these used 22 vCPU-minutes."]}}